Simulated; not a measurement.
{"formula": "ThSi2", "space_group": "I4_1/amd", "property": "Bader charges", "method": {"name": "r²SCAN, with Bader's analysis of the density", "program": "our DFT code", "known_error": "In our tests on over 100 crystals, our DFT code's and VASP's mean charges of an element differed by 0.01 e in the median, and by about 0.3 e at most, in perchlorates, where our DFT code's match a calculation with all the electrons."}, "notes": ["A Bader charge is not an oxidation state: in a salt it's usually smaller, and in an alloy it also counts how the atoms share the space.", "Our own script averages the atoms' charges, and gives any maximum of the density on a bond between two like atoms of a non-metal or metalloid to those atoms.", "Electrons between the atoms, as in an electride, count as an atom's unless the density has a maximum there.", "The values leave out spin–orbit coupling.", "The remaining notes are on the crystal's structure and ground state.", "A real form can lie above another if it is made at high pressure or temperature. DFT can also misrank two forms, as r²SCAN puts rutile above anatase, and hcp Co above bcc."], "caution": "The crystal's structure or ground state is in some doubt; see the notes after the results.", "structure": {"origin_choice": 2, "cell": {"a": 4.132, "c": 14.425}, "sites": [["Th", "4a", 0, 0.75, 0.125], ["Si", "8e", 0, 0.25, 0.2917]], "relaxed_in": "r²SCAN", "starting_structure": "a measured one from the Crystallography Open Database"}, "values": {"mean_charges_e": {"Th": 1.66, "Si": -0.83}, "mean_basin_volumes_Å3": {"Th": 22.5, "Si": 19.5}}, "ground_state": {"method": "r²SCAN", "program": "our DFT code", "energy_above_hull_meV_per_atom": 14, "magnetic_order": "none"}, "notes_on_the_results": {"notes": ["The remaining notes are on the crystal's structure and ground state.", "The crystal lies 14 meV per atom above another structure of this formula, a measured one (COD 2310354) in space group P6/mmm."]}, "run_times": {"this_property": ["Our DFT code, r²SCAN single point with Bader charges (6 atoms, 800 k-points): 11 s on 4 vCPUs (AMD EPYC)."]}}